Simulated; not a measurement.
{"formula": "CaCuAu4", "space_group": "C2/m", "property": "electric field gradients and quadrupole couplings", "method": {"name": "r²SCAN", "program": "dft", "known_error": "These runs use's own PAW data, which differ from the ground state's."}, "notes": ["The gradients are for atoms at rest. Vzz is the tensor's principal value of largest size. A coupling is the size of eQVzz/h, for the isotope's tabulated quadrupole moment Q (Stone, IAEA, INDC(NDS)-0833, 2021). A site's number counts its element's sites in the structure's order.", "Spin–orbit coupling is left out, which can move the gradients at and beside Au. In our tests it moved some heavy elements' by next to nothing, and Bi's in Bi₂Se₃ by over half."], "caution": "Some of these results are doubtful; see the notes after them.", "structure": {"cell": {"a": 13.237, "b": 6.781, "c": 5.39, "beta": 111.18}, "sites": [["Ca", "4i", 0.2123, 0, 0.1624], ["Cu", "4i", 0.4798, 0, 0.2644], ["Au", "4g", 0, 0.2013, 0], ["Au", "4i", 0.3185, 0, 0.7613], ["Au", "8j", 0.1153, 0.2045, 0.5796]], "relaxed_in": "r²SCAN", "starting_structure": "a calculated one from the Alexandria database"}, "values": {"sites": {"Ca": {"Vzz_1e21_V_per_m2": 1.54, "asymmetry": 0.44, "isotope": "43Ca", "quadrupole_coupling_size_MHz": 1.52, "highest_NQR_line_MHz": 0.32}, "Cu": {"Vzz_1e21_V_per_m2": 1.66, "asymmetry": 0.05, "isotope": "63Cu", "quadrupole_coupling_size_MHz": 8.84, "highest_NQR_line_MHz": 4.42}, "Au1": {"Vzz_1e21_V_per_m2": 20.3, "asymmetry": 0.79, "Vzz_axis": "at 78° to its shortest bond (to Cu)", "isotope": "197Au", "quadrupole_coupling_size_MHz": 268, "highest_NQR_line_MHz": 148}, "Au2": {"Vzz_1e21_V_per_m2": -23.9, "asymmetry": 0.58, "Vzz_axis": "at 22° to its shortest bond (to Cu)", "isotope": "197Au", "quadrupole_coupling_size_MHz": 317, "highest_NQR_line_MHz": 167}, "Au3": {"Vzz_1e21_V_per_m2": -21.2, "asymmetry": 0.33, "Vzz_axis": "at 35° to its shortest bond (to Cu)", "isotope": "197Au", "quadrupole_coupling_size_MHz": 281, "highest_NQR_line_MHz": 143}}}, "ground_state": {"method": "r²SCAN", "program": "dft", "energy_above_hull_meV_per_atom": 58, "magnetic_order": "none"}, "notes_on_the_results": {"notes": ["By Löwdin's projections in the DFT code, Au1's d orbitals hold 9.75 electrons, and dxy + dx²−y² − (dxz + dyz)/2 − dz² is 0.00, with z along the axis of Vzz; Au2's d orbitals hold 9.75 electrons, and dxy + dx²−y² − (dxz + dyz)/2 − dz² is +0.02, with z along the axis of Vzz; Au3's d orbitals hold 9.75 electrons, and dxy + dx²−y² − (dxz + dyz)/2 − dz² is +0.02, with z along the axis of Vzz. These counts move charge from anions to cations, so they compare only between sites with like neighbours, and to about 0.03 electron. A positive imbalance makes Vzz more positive, but uneven p orbitals, which aren't counted, often outweigh it.", "The gradient at Au1, Au2 and Au3 is less sure than the known error says. Those of linear gold(I) were 11 to 38% too small, and those of square-planar gold(III) up to 1.9 mm/s off, most of all where the measured one is near zero.", "At Ca and Cu, a coarser mesh of k-points may change the gradient by up to a quarter, or by 0.04 × 10²¹ V/m² where it is small."]}, "run_times": {"this_property": ["r²SCAN single point with electric field gradients (12 atoms, 864 k-points): 33 s on 16 vCPUs (Intel Xeon).", "r²SCAN single point with electric field gradients on a coarser k-mesh as a check (12 atoms, 384 k-points): 1.9 min on 4 vCPUs (Intel Xeon).", "r²SCAN single point (12 atoms, 384 k-points): 33 s on 16 vCPUs (Intel Xeon).", "Together these used 25 vCPU-minutes."]}}